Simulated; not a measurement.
{"formula": "MnPtSb", "space_group": "F-43m", "property": "phonon-limited electrical resistivity", "method": {"name": "Harmonic phonons and their coupling to each spin's electrons by linear response in PBEsol, without spin–orbit coupling, and then the Boltzmann equation with the spins held in the ground state's order, whose result our own script scales to the converged plasma energies", "program": "dft", "known_error": "It leaves out magnons and disorder of the spins, and in our tests it gave 0.24 to 0.79 times the measured resistivities of seven magnets that are ordered at 300 K, and Fe's current a polarisation of 21%, against 77% measured in a film (arXiv:2412.20531)."}, "notes": ["The mesh of phonons stands for a supercell 13 Å wide.", "The current is shared between the spins by Ziman's formula, as if only phonons scattered, and no collision flipped a spin.", "Magnons and disorder of the spins are left out. They add to the resistivity and mix the two spins' currents, the more so the nearer the ordering temperature is, which isn't calculated here. Spin–orbit coupling, which mixes the spins, is left out too, and may matter with Pt.", "A magnet's phonons are interpolated plainly, with no correction from the mesh for the Fermi surface, which can put λ a fifth or more off.", "These numbers are for spins that are held in order, which can itself make directions differ. If the real crystal orders only below 300 K, or not at all, then at 300 K its current isn't polarised, and any disordered moments may scatter more than the phonons do.", "It's in PBEsol since the DFT code's linear response in r²SCAN doesn't take magnets.", "The remaining notes are on the crystal's structure and ground state.", "r²SCAN can give a metal moments that are too large, or that the real one lacks, and can choose the wrong order.", "r²SCAN's large moments on Mn made several metals' volumes over 5% too large in our tests."], "caution": "Some of these results are doubtful; see the notes after them.", "structure": {"cell": {"a": 6.213}, "sites": [["Mn", "4a", 0, 0, 0], ["Pt", "4c", 0.25, 0.25, 0.25], ["Sb", "4b", 0.5, 0.5, 0.5]], "relaxed_in": "r²SCAN", "starting_structure": "a measured one from the Crystallography Open Database"}, "values": {"resistivity_300K_microohm_cm": 15, "current_weighted_mean_free_path_300K_nm": null, "currents_spin_polarisation_towards_the_majority_percent": 100, "carriers_by_spin": {"majority": {"plasma_energy_eV": 4.8, "states_at_fermi_level_per_eV_per_atom": 0.25, "electron_phonon_coupling_lambda": 0.31, "transport_electron_phonon_coupling": 0.31}, "minority": {"has_next_to_no_states_at_fermi_level": true}}}, "measured": ["The measured Curie temperature is 560 K, by SQUID magnetometry, on a single crystal (Singh et al., Advanced Science, 2024)."], "ground_state": {"method": "r²SCAN", "program": "dft", "energy_above_hull_meV_per_atom": 0, "magnetic_order": "ferromagnetic"}, "notes_on_the_results": {"notes": ["The values aren't for the structure given, but for the one to which it relaxes again in PBEsol, where its volume is 3.4% smaller. The moments within its atoms' spheres are 8% below the ground state's, and its net moment is 4.00 μB per formula unit, against the ground state's 4.16.", "The mean free path, weighted by the current, comes out at 6137 nm, far over the 11.1 that λ_tr and the carriers' speeds give, so it isn't among the values. A few carriers with next to nowhere to scatter to probably swamp its mean, and may make the resistivity too low.", "Any mean free path isn't scaled to the converged plasma energies, and its convergence wasn't checked. With an eighth of the points on the mesh for the Fermi surface, the resistivity differs by 4%. For any spin that carries much of the current, the full mesh's density of states is within 3% of the converged one. The phonons' own mesh wasn't refined. The phonons were calculated directly at none of the wavevectors that would double the primitive cell, so an instability there could be missed.", "The remaining notes are on the crystal's structure and ground state.", "Learned potentials relaxed some other structures of this formula and put them higher, and DFT didn't calculate them, so one may still be lower."]}, "run_times": {"this_property": ["PBEsol single point (3 atoms, 6×6×6 k-mesh, spin-polarised): 5 s on 4 vCPUs (AMD EPYC).", "PBEsol relaxation, 2 runs (3 atoms, spin-polarised): 9 s (9×9×9 k-mesh, 5 steps) and 13 s (15×15×15 k-mesh, 4 steps) on 4 vCPUs (AMD EPYC).", "PBEsol DFPT electron–phonon coupling with its ground state and Boltzmann resistivity (3 atoms, 9×9×9 k-mesh, 3×3×3 q-mesh, 22×22×22 fine k- and q-mesh, spin-polarised): 4.4 min on 16 vCPUs (AMD EPYC).", "Together these used 73 vCPU-minutes."]}}